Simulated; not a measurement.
{"formula": "Ba2AlTaO6", "space_group": "R-3m", "property": "elastic stiffness", "method": {"name": "r²SCAN, from the stresses under strains of about 1% with the atoms relaxed, at 0 K", "program": "dft", "known_error": "In our tests of r²SCAN on semiconductors and insulators without moments, the bulk modulus was typically 6% from the measured one (167 crystals), and the shear modulus 4%, mostly too high (57)."}, "notes": ["The constants are the independent ones, in Voigt's notation, with x along a and y in the plane of a and b.", "The first three moduli are a polycrystal's, as Hill's means of Reuss's and Voigt's bounds, and they give the sound speeds and the Debye temperature. The hydrostatic bulk modulus is a single crystal's, in the limit of zero pressure. The minimum conductivity is Cahill's estimate of what vibrations alone would carry in the same solid fully disordered, at high temperature, and isn't the crystal's.", "An elastically stable crystal can still have unstable vibrations.", "The values leave out spin–orbit coupling.", "The remaining notes are on the crystal's structure and ground state.", "In a wide-gap oxide of Ti, V, Nb, Ta, Mo or W, the gap in r²SCAN is typically 0 to 15% below the measured edge of absorption, by our tests."], "caution": "The crystal's structure or ground state is in some doubt; see the notes after the results.", "structure": {"cell": {"a": 5.757, "c": 28.121}, "sites": [["Ba", "6c", 0, 0, 0.1324], ["Ba", "6c", 0, 0, 0.2824], ["Al", "3a", 0, 0, 0], ["Al", "3b", 0, 0, 0.5], ["Ta", "6c", 0, 0, 0.4065], ["O", "18h", 0.1484, 0.8516, 0.4567], ["O", "18h", 0.1632, 0.8368, 0.0388]], "relaxed_in": "r²SCAN", "starting_structure": "a calculated one from the Alexandria database"}, "values": {"bulk_modulus_GPa": 142, "shear_modulus_GPa": 71.3, "young_modulus_GPa": 183, "poisson_ratio": 0.28, "elastically_stable": true, "elastic_constants_GPa": {"C11": 245, "C12": 94.7, "C13": 70.1, "C33": 319, "C44": 53.5, "C14": 6.8}, "density_g_per_cm3": 7.14, "hydrostatic_bulk_modulus_GPa": 141, "bulk_modulus_bounds_GPa": [141, 142], "shear_modulus_bounds_GPa": [68.0, 74.6], "universal_anisotropy_index": 0.49, "bulk_over_shear_modulus": 1.99, "young_moduli_along_x_y_z_GPa": [200, 200, 290], "linear_compressibilities_along_x_y_z_per_TPa": [2.53, 2.53, 2.02], "longitudinal_sound_speed_km_per_s": 5.76, "transverse_sound_speed_km_per_s": 3.16, "mean_sound_speed_km_per_s": 3.52, "debye_temperature_K": 441, "minimum_lattice_thermal_conductivity_W_per_m_K": 1.2}, "ground_state": {"method": "r²SCAN", "program": "dft", "energy_above_hull_meV_per_atom": 28, "magnetic_order": "none"}, "notes_on_the_results": {"notes": ["The remaining notes are on the crystal's structure and ground state.", "Another structure of this formula, one from Alexandria in space group Fm-3m, lies 28 meV per atom below the crystal."]}, "run_times": {"this_property": ["r²SCAN relaxation in a fixed cell for the elastic constants, 5 runs (20 atoms, 64 k-points): from 4 s (1 step) to 35 s (5 steps) on 16 vCPUs, summing to 72 s."]}}